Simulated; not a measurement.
{"material": "Si₀.₀₉₃₇₅Ge₀.₉₀₆₂₅/Si₀.₃₁₂₅Ge₀.₆₈₇₅ on Si₀.₁₈₇₅Ge₀.₈₁₂₅(001)", "family": "junctions of silicon, germanium and tin", "design": {"substrate": "Si0.1875Ge0.8125", "face": "001", "first": "Si0.09375Ge0.90625", "second": "Si0.3125Ge0.6875"}, "junction": "Si₀.₀₉₃₇₅Ge₀.₉₀₆₂₅/Si₀.₃₁₂₅Ge₀.₆₈₇₅ on Si₀.₁₈₇₅Ge₀.₈₁₂₅(001)", "substrate": "Si0.1875Ge0.8125", "face": "001", "method": "VASP. Each layer is strained to the substrate's lattice and relaxed in r²SCAN+rVV10. Its band edges are HSE06's, plus the shift that spin–orbit coupling gives the valence edge in r²SCAN. A superlattice of the two, relaxed in r²SCAN, lines them up. An alloy's conduction edge is the centre of its lowest unfolded valley. Its valence edge comes from the centre of its cell's three top levels, split again by the standard three-band formula, with its parents' calculated splitting under this strain and the cell's own strength of spin–orbit coupling.", "check_against_measurements": {"summary": "Against 19 measured junctions on (001), the barrier for holes missed by 0.10 eV on average, which passed narrowly. Most were measured by only one laboratory each, 17 have pure silicon as one side, and only three differ in tin, by up to 10%. The four barriers for electrons all join silicon to alloys with at most 35% germanium, so those in germanium-rich or tin alloys are unchecked, as are junctions of germanium with its tin alloys, the (110) face and the gaps.", "properties": {"barrier for holes": {"bar": "met", "least_change_taken_as_resolved": "0.2 eV"}, "barrier for electrons": {"bar": "missed, with only four measured junctions against the six needed, though those were 0.05 eV off on average", "least_change_taken_as_resolved": "0.2 eV"}}}, "limits": "The atoms are at rest and the interfaces abrupt. Each layer is taken as coherent and uniform, whether or not it could be grown so. This method's gaps are mostly too small, by up to about 0.3 eV in cubic III–V compounds, 0.5 in cubic II–VI ones and 0.9 in ZnO, so it can close a narrow gap that is really open. Against the centre of the top levels in cells of 256 atoms, in r²SCAN without spin–orbit coupling, an alloy's valence edge was mostly within 0.04 eV, but up to 0.12 too low in alloys of very unlike anions, whose highest, partly localised level lay up to 0.18 above it. The small cell also mixes the valleys, so the conduction edge can lie 0.3 eV above the cell's lowest level, and is then uncertain by about 0.1.", "definition": "A barrier is the step in energy that a carrier meets in passing from the first layer into the second, as the mean of the superlattice's two interfaces. For electrons it is the second layer's conduction edge less the first's, and for holes the first layer's valence edge less the second's.", "barriers_eV": {"HSE06": {"electrons": -0.124, "holes": 0.145}, "HSE06 with spin–orbit coupling": {"electrons": -0.124, "holes": 0.18}}, "alignment_as_calculated": "of type II, with electrons in the second layer and holes in the first, whose edges lie 0.68 eV apart, though its smaller barrier is near enough to zero for the method's error to change the type", "first_layer": {"material": "Si0.09375Ge0.90625", "cell": "one special quasirandom structure of 32 atoms", "unstrained_a_by_Vegards_law_A": 5.63, "mean_strain_in_plane_percent": -0.37, "strain_along_growth_axis_percent": 0.23, "mean_tensile_stress_in_plane_GPa": -0.5, "mean_bond_lengths_A": {"Ge–Ge": 2.441, "Si–Ge": 2.404, "Si–Si": 2.366}, "band_gap_eV": {"HSE06": 0.897, "HSE06 with spin–orbit coupling": 0.808}, "HSE06_valleys_above_conduction_edge_eV": {"L": [0.03, 0.0, 0.0, 0.01], "Δ": [0.1, 0.1, 0.14], "X": [0.24, 0.26, 0.25], "Γ": [0.3]}, "splitting_of_top_two_valence_bands_from_its_parents_under_this_strain_eV": 0.035, "small_cells_own_highest_level_above_the_valence_edge_eV": -0.0, "structure_before_relaxing": {"cell_A": [[7.932, 0.0, 0.0], [0.0, 7.932, 0.0], [0.0, 0.0, 11.3]], "symbols": ["Si", "Si", "Ge", "Ge", "Ge", "Ge", "Ge", "Ge", "Ge", "Ge", "Ge", "Ge", "Ge", "Ge", "Ge", "Ge", "Ge", "Ge", "Si", "Ge", "Ge", "Ge", "Ge", "Ge", "Ge", "Ge", "Ge", "Ge", "Ge", "Ge", "Ge", "Ge"], "positions_A": [[0.0, 0.0, 0.706], [1.983, 0.0, 2.119], [1.983, 1.983, 3.531], [0.0, 1.983, 4.944], [0.0, 0.0, 6.356], [1.983, 0.0, 7.768], [1.983, 1.983, 9.181], [0.0, 1.983, 10.593], [0.0, 3.966, 0.706], [1.983, 3.966, 2.119], [1.983, 5.949, 3.531], [0.0, 5.949, 4.944], [0.0, 3.966, 6.356], [1.983, 3.966, 7.768], [1.983, 5.949, 9.181], [0.0, 5.949, 10.593], [3.966, 0.0, 0.706], [5.949, 0.0, 2.119], [5.949, 1.983, 3.531], [3.966, 1.983, 4.944], [3.966, 0.0, 6.356], [5.949, 0.0, 7.768], [5.949, 1.983, 9.181], [3.966, 1.983, 10.593], [3.966, 3.966, 0.706], [5.949, 3.966, 2.119], [5.949, 5.949, 3.531], [3.966, 5.949, 4.944], [3.966, 3.966, 6.356], [5.949, 3.966, 7.768], [5.949, 5.949, 9.181], [3.966, 5.949, 10.593]]}, "structure_after_relaxing": {"cell_A": [[7.932, 0.0, 0.0], [0.0, 7.932, 0.0], [0.0, 0.0, 11.286]], "symbols": ["Si", "Si", "Ge", "Ge", "Ge", "Ge", "Ge", "Ge", "Ge", "Ge", "Ge", "Ge", "Ge", "Ge", "Ge", "Ge", "Ge", "Ge", "Si", "Ge", "Ge", "Ge", "Ge", "Ge", "Ge", "Ge", "Ge", "Ge", "Ge", "Ge", "Ge", "Ge"], "positions_A": [[0.022, 0.004, 0.734], [1.957, 0.001, 2.095], [1.978, 1.953, 3.498], [-0.024, 1.979, 4.908], [-0.004, 0.005, 6.342], [1.983, 0.005, 7.753], [1.979, 1.979, 9.176], [0.005, 1.952, 10.611], [-0.004, 3.962, 0.711], [1.983, 3.966, 2.115], [1.978, 5.98, 3.498], [0.004, 5.953, 4.932], [0.0, 3.961, 6.336], [1.979, 3.961, 7.759], [1.979, 5.953, 9.176], [0.001, 5.98, 10.616], [3.943, 0.004, 0.734], [5.976, 0.027, 2.116], [5.953, 1.978, 3.52], [3.989, 1.975, 4.901], [3.97, 0.005, 6.342], [5.95, 0.0, 7.759], [5.955, 1.974, 9.183], [3.963, 1.977, 10.586], [3.971, 3.962, 0.71], [5.95, 3.939, 2.139], [5.953, 5.954, 3.522], [3.961, 5.958, 4.926], [3.966, 3.961, 6.336], [5.954, 3.966, 7.766], [5.955, 5.958, 9.183], [3.967, 5.955, 10.592]]}}, "second_layer": {"material": "Si0.3125Ge0.6875", "cell": "one special quasirandom structure of 32 atoms", "unstrained_a_by_Vegards_law_A": 5.582, "mean_strain_in_plane_percent": 0.48, "strain_along_growth_axis_percent": -0.59, "mean_tensile_stress_in_plane_GPa": 1.0, "mean_bond_lengths_A": {"Ge–Ge": 2.445, "Si–Ge": 2.405, "Si–Si": 2.368}, "band_gap_eV": {"HSE06": 0.918, "HSE06 with spin–orbit coupling": 0.863}, "HSE06_valleys_above_conduction_edge_eV": {"Δ": [0.13, 0.13, 0.0], "X": [0.23, 0.23, 0.1], "L": [0.22, 0.22, 0.23, 0.23], "Γ": [0.88]}, "splitting_of_top_two_valence_bands_from_its_parents_under_this_strain_eV": 0.046, "small_cells_own_highest_level_above_the_valence_edge_eV": 0.002, "structure_before_relaxing": {"cell_A": [[7.932, 0.0, 0.0], [0.0, 7.932, 0.0], [0.0, 0.0, 11.113]], "symbols": ["Si", "Si", "Ge", "Ge", "Si", "Ge", "Si", "Si", "Si", "Ge", "Ge", "Ge", "Ge", "Ge", "Si", "Ge", "Ge", "Ge", "Ge", "Si", "Ge", "Ge", "Ge", "Ge", "Ge", "Ge", "Ge", "Ge", "Ge", "Ge", "Si", "Si"], "positions_A": [[0.0, 0.0, 0.695], [1.983, 0.0, 2.084], [1.983, 1.983, 3.473], [0.0, 1.983, 4.862], [0.0, 0.0, 6.251], [1.983, 0.0, 7.641], [1.983, 1.983, 9.03], [0.0, 1.983, 10.419], [0.0, 3.966, 0.695], [1.983, 3.966, 2.084], [1.983, 5.949, 3.473], [0.0, 5.949, 4.862], [0.0, 3.966, 6.251], [1.983, 3.966, 7.641], [1.983, 5.949, 9.03], [0.0, 5.949, 10.419], [3.966, 0.0, 0.695], [5.949, 0.0, 2.084], [5.949, 1.983, 3.473], [3.966, 1.983, 4.862], [3.966, 0.0, 6.251], [5.949, 0.0, 7.641], [5.949, 1.983, 9.03], [3.966, 1.983, 10.419], [3.966, 3.966, 0.695], [5.949, 3.966, 2.084], [5.949, 5.949, 3.473], [3.966, 5.949, 4.862], [3.966, 3.966, 6.251], [5.949, 3.966, 7.641], [5.949, 5.949, 9.03], [3.966, 5.949, 10.419]]}, "structure_after_relaxing": {"cell_A": [[7.932, 0.0, 0.0], [0.0, 7.932, 0.0], [0.0, 0.0, 11.098]], "symbols": ["Si", "Si", "Ge", "Ge", "Si", "Ge", "Si", "Si", "Si", "Ge", "Ge", "Ge", "Ge", "Ge", "Si", "Ge", "Ge", "Ge", "Ge", "Si", "Ge", "Ge", "Ge", "Ge", "Ge", "Ge", "Ge", "Ge", "Ge", "Ge", "Si", "Si"], "positions_A": [[0.03, 0.025, 0.681], [1.961, 0.001, 2.047], [2.002, 1.952, 3.456], [0.004, 1.953, 4.885], [0.004, -0.006, 6.269], [1.956, 0.003, 7.665], [1.947, 1.979, 9.045], [0.031, 1.979, 10.432], [0.006, 3.94, 0.661], [1.956, 3.965, 2.052], [1.966, 5.98, 3.431], [0.01, 5.981, 4.879], [0.008, 3.975, 6.264], [1.983, 3.963, 7.688], [2.001, 5.953, 9.039], [0.006, 5.952, 10.411], [3.936, -0.031, 0.676], [5.974, 0.006, 2.041], [5.929, 1.978, 3.48], [3.961, 1.978, 4.85], [3.961, 0.027, 6.245], [5.974, -0.024, 7.642], [5.987, 1.975, 9.05], [3.936, 1.974, 10.382], [3.962, 3.996, 0.653], [5.978, 3.96, 2.046], [5.966, 5.953, 3.455], [3.957, 5.954, 4.841], [3.955, 3.939, 6.238], [5.947, 3.99, 7.664], [5.932, 5.958, 9.044], [3.962, 5.958, 10.361]]}}, "superlattice_before_relaxing": {"cell_A": [[7.932, 0.0, 0.0], [0.0, 7.932, 0.0], [0.0, 0.0, 33.576]], "symbols": ["Si", "Si", "Ge", "Ge", "Ge", "Ge", "Ge", "Ge", "Ge", "Ge", "Ge", "Ge", "Ge", "Ge", "Ge", "Ge", "Ge", "Ge", "Si", "Ge", "Ge", "Ge", "Ge", "Ge", "Ge", "Ge", "Ge", "Ge", "Ge", "Ge", "Ge", "Ge", "Si", "Si", "Ge", "Ge", "Ge", "Ge", "Ge", "Ge", "Ge", "Ge", "Si", "Ge", "Ge", "Ge", "Ge", "Ge", "Si", "Si", "Ge", "Ge", "Si", "Ge", "Si", "Si", "Si", "Ge", "Ge", "Ge", "Ge", "Ge", "Si", "Ge", "Ge", "Ge", "Ge", "Si", "Ge", "Ge", "Ge", "Ge", "Ge", "Ge", "Ge", "Ge", "Ge", "Ge", "Si", "Si", "Si", "Si", "Ge", "Ge", "Si", "Ge", "Ge", "Ge", "Ge", "Ge", "Ge", "Si", "Ge", "Ge", "Ge", "Ge"], "positions_A": [[0.022, 0.004, 0.734], [1.957, 0.001, 2.095], [1.978, 1.953, 3.498], [7.908, 1.979, 4.908], [7.928, 0.005, 6.342], [1.983, 0.005, 7.753], [1.979, 1.979, 9.176], [0.005, 1.952, 10.611], [7.928, 3.962, 0.711], [1.983, 3.966, 2.115], [1.978, 5.98, 3.498], [0.004, 5.953, 4.932], [0.0, 3.961, 6.336], [1.979, 3.961, 7.759], [1.979, 5.953, 9.176], [0.001, 5.98, 10.616], [3.943, 0.004, 0.734], [5.976, 0.027, 2.116], [5.953, 1.978, 3.52], [3.989, 1.975, 4.901], [3.97, 0.005, 6.342], [5.95, 0.0, 7.759], [5.955, 1.974, 9.183], [3.963, 1.977, 10.586], [3.971, 3.962, 0.71], [5.95, 3.939, 2.139], [5.953, 5.954, 3.522], [3.961, 5.958, 4.926], [3.966, 3.961, 6.336], [5.954, 3.966, 7.766], [5.955, 5.958, 9.183], [3.967, 5.955, 10.592], [0.022, 0.004, 12.02], [1.957, 0.001, 13.381], [1.978, 1.953, 14.784], [7.908, 1.979, 16.193], [7.928, 3.962, 11.997], [1.983, 3.966, 13.401], [1.978, 5.98, 14.784], [0.004, 5.953, 16.218], [3.943, 0.004, 12.02], [5.976, 0.027, 13.402], [5.953, 1.978, 14.806], [3.989, 1.975, 16.187], [3.971, 3.962, 11.996], [5.95, 3.939, 13.425], [5.953, 5.954, 14.808], [3.961, 5.958, 16.212], [0.03, 0.025, 17.61], [1.961, 0.001, 18.975], [2.002, 1.952, 20.385], [0.004, 1.953, 21.814], [0.004, 7.926, 23.198], [1.956, 0.003, 24.594], [1.947, 1.979, 25.974], [0.031, 1.979, 27.36], [0.006, 3.94, 17.59], [1.956, 3.965, 18.981], [1.966, 5.98, 20.36], [0.01, 5.981, 21.808], [0.008, 3.975, 23.193], [1.983, 3.963, 24.617], [2.001, 5.953, 25.968], [0.006, 5.952, 27.34], [3.936, 7.902, 17.605], [5.974, 0.006, 18.97], [5.929, 1.978, 20.409], [3.961, 1.978, 21.779], [3.961, 0.027, 23.174], [5.974, 7.908, 24.571], [5.987, 1.975, 25.979], [3.936, 1.974, 27.311], [3.962, 3.996, 17.582], [5.978, 3.96, 18.975], [5.966, 5.953, 20.383], [3.957, 5.954, 21.77], [3.955, 3.939, 23.166], [5.947, 3.99, 24.593], [5.932, 5.958, 25.973], [3.962, 5.958, 27.29], [0.03, 0.025, 28.708], [1.961, 0.001, 30.074], [2.002, 1.952, 31.483], [0.004, 1.953, 32.912], [0.006, 3.94, 28.688], [1.956, 3.965, 30.079], [1.966, 5.98, 31.458], [0.01, 5.981, 32.906], [3.936, 7.902, 28.703], [5.974, 0.006, 30.068], [5.929, 1.978, 31.507], [3.961, 1.978, 32.877], [3.962, 3.996, 28.68], [5.978, 3.96, 30.073], [5.966, 5.953, 31.482], [3.957, 5.954, 32.868]]}, "superlattice_after_relaxing": {"cell_A": [[7.932, 0.0, 0.0], [0.0, 7.932, 0.0], [0.0, 0.0, 33.576]], "symbols": ["Si", "Si", "Ge", "Ge", "Ge", "Ge", "Ge", "Ge", "Ge", "Ge", "Ge", "Ge", "Ge", "Ge", "Ge", "Ge", "Ge", "Ge", "Si", "Ge", "Ge", "Ge", "Ge", "Ge", "Ge", "Ge", "Ge", "Ge", "Ge", "Ge", "Ge", "Ge", "Si", "Si", "Ge", "Ge", "Ge", "Ge", "Ge", "Ge", "Ge", "Ge", "Si", "Ge", "Ge", "Ge", "Ge", "Ge", "Si", "Si", "Ge", "Ge", "Si", "Ge", "Si", "Si", "Si", "Ge", "Ge", "Ge", "Ge", "Ge", "Si", "Ge", "Ge", "Ge", "Ge", "Si", "Ge", "Ge", "Ge", "Ge", "Ge", "Ge", "Ge", "Ge", "Ge", "Ge", "Si", "Si", "Si", "Si", "Ge", "Ge", "Si", "Ge", "Ge", "Ge", "Ge", "Ge", "Ge", "Si", "Ge", "Ge", "Ge", "Ge"], "positions_A": [[0.021, 0.009, 0.748], [1.965, 0.006, 2.09], [1.981, 1.952, 3.496], [7.908, 1.98, 4.902], [7.928, 0.004, 6.334], [1.983, 0.005, 7.749], [1.979, 1.98, 9.175], [0.004, 1.952, 10.608], [7.933, 3.957, 0.715], [1.991, 3.961, 2.109], [1.983, 5.981, 3.487], [0.004, 5.953, 4.919], [-0.0, 3.963, 6.33], [1.978, 3.962, 7.756], [1.98, 5.953, 9.175], [-0.0, 5.98, 10.613], [3.943, 0.029, 0.713], [5.969, 0.032, 2.112], [5.949, 1.98, 3.516], [3.989, 1.976, 4.901], [3.971, 0.005, 6.338], [5.95, -0.0, 7.755], [5.955, 1.974, 9.18], [3.964, 1.978, 10.588], [3.966, 3.937, 0.678], [5.942, 3.934, 2.124], [5.947, 5.953, 3.509], [3.961, 5.957, 4.921], [3.966, 3.962, 6.333], [5.954, 3.967, 7.763], [5.954, 5.958, 9.18], [3.968, 5.955, 10.594], [0.022, 0.003, 12.013], [1.951, 0.001, 13.376], [1.969, 1.951, 14.775], [7.913, 1.974, 16.214], [7.927, 3.963, 11.994], [1.977, 3.966, 13.399], [1.963, 5.982, 14.778], [0.009, 5.958, 16.254], [3.943, 0.004, 12.024], [5.983, 0.027, 13.4], [5.963, 1.971, 14.809], [3.984, 1.969, 16.163], [3.973, 3.963, 12.003], [5.956, 3.939, 13.434], [5.968, 5.961, 14.814], [3.956, 5.964, 16.186], [0.021, 0.015, 17.619], [1.958, 0.015, 18.971], [1.999, 1.952, 20.394], [0.003, 1.953, 21.822], [0.005, 7.923, 23.2], [1.956, 0.003, 24.599], [1.947, 1.979, 25.978], [0.032, 1.98, 27.365], [0.001, 3.951, 17.587], [1.953, 3.952, 18.974], [1.968, 5.98, 20.346], [0.012, 5.981, 21.804], [0.01, 3.977, 23.196], [1.983, 3.963, 24.622], [2.001, 5.953, 25.971], [0.005, 5.952, 27.342], [3.943, 7.938, 17.613], [5.974, 0.008, 18.982], [5.932, 1.98, 20.417], [3.96, 1.979, 21.782], [3.959, 0.027, 23.175], [5.975, 7.906, 24.572], [5.987, 1.974, 25.981], [3.936, 1.974, 27.316], [3.964, 3.961, 17.578], [5.978, 3.958, 18.977], [5.963, 5.952, 20.387], [3.953, 5.953, 21.77], [3.954, 3.94, 23.169], [5.947, 3.991, 24.594], [5.932, 5.957, 25.975], [3.963, 5.957, 27.293], [0.032, 0.024, 28.71], [1.96, -0.002, 30.078], [2.005, 1.95, 31.481], [0.009, 1.946, 32.907], [0.005, 3.942, 28.693], [1.955, 3.968, 30.086], [1.963, 5.981, 31.475], [0.003, 5.986, 32.931], [3.935, 7.899, 28.706], [5.975, 0.005, 30.067], [5.927, 1.971, 31.512], [3.957, 1.972, 32.876], [3.963, 3.998, 28.686], [5.979, 3.96, 30.084], [5.97, 5.96, 31.488], [3.964, 5.96, 32.875]]}, "run_times": ["r²SCAN+rVV10 relaxation of a strained layer in VASP, 2 runs (32 atoms): 1,461 to 2,215 s each on 16 vCPUs (AMD EPYC).", "r²SCAN and HSE06 levels of a strained layer in VASP, 2 runs (32 atoms): 2,576 to 2,676 s each on 16 vCPUs (AMD EPYC, Intel Xeon).", "r²SCAN levels of a strained layer, without and with spin–orbit coupling, in VASP, 2 runs (32 atoms): 523 to 703 s each on 16 vCPUs (AMD EPYC).", "r²SCAN relaxation of the superlattice in VASP (96 atoms): 1,297 s on 60 vCPUs (Intel Xeon)."]}